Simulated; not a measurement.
{"formula": "Ge3TeSe2", "space_group": "P2_1/m", "property": "orbital make-up of the electronic states", "method": {"name": "r²SCAN+rVV10, with Löwdin's projections of the states", "program": "our DFT code", "known_error": "In our tests on 61 crystals, our DFT code and VASP agreed within 0.05 eV on a centre and 1 point on a share nine times in ten, but another choice of orbitals often changes a share by 10 to 60% of itself, and typically moves a centre by 0.1 eV, or by 0.3 for an early metal's d and 0.7 for a metal's p."}, "notes": ["Our DFT code projects the states on free atoms' orbitals, made orthogonal by Löwdin's method, and our own script averages over energy, so counts and shares are approximate.", "A shell's centre is the mean energy of the middle 80% of its filled states, over all its element's atoms, and its marks are the means around their 10% and 90% points. Its count includes its share of the bonds, so a formally empty shell has one too.", "Energies are from the valence-band top, and states are counted down to −17 eV. A shell may have gaps between its marks, so its centre is a mean and needn't be a level. Weight in a distant band can pull a mark far out, and the centre too.", "The shares of the highest filled and the lowest empty state are means over any states that are degenerate with them. Those within 0.3 eV can differ, since a flatter band nearby can outweigh that state.", "The rest of the states lies in shells that aren't named, such as most elements' outer s, or in no orbital, as between the atoms.", "These states are calculated without spin–orbit coupling, which would split Se 4p and Te 5p."], "caution": "The crystal's structure or ground state is in some doubt; see the notes after the results.", "values": {"filled_shells": {"Ge 4s": {"electrons_per_atom": 1.8, "centre_eV": -7.45, "lower_mark_eV": -11.3, "upper_mark_eV": -1.7}, "Ge 4p": {"electrons_per_atom": 2.1, "centre_eV": null, "lower_mark_eV": null, "upper_mark_eV": -1.5}, "Te 5s": {"electrons_per_atom": 1.8, "centre_eV": -11.51, "lower_mark_eV": -13.1, "upper_mark_eV": -6.7}, "Te 5p": {"electrons_per_atom": 4.1, "centre_eV": -3.14, "lower_mark_eV": -7.3, "upper_mark_eV": -1.1}, "Se 4p": {"electrons_per_atom": 4.3, "centre_eV": -3.45, "lower_mark_eV": -7.4, "upper_mark_eV": -1.4}}, "shares_within_0.3_eV_of_the_valence_band_top_percent": {"Te 5p": 46, "Se 4p": 21, "Ge 4s": 18, "Ge 4p": 13, "the rest": 2}, "shares_within_0.3_eV_of_the_conduction_band_bottom_percent": {"Ge 4p": 59, "Ge 4s": 12, "Se 4p": 10, "Te 5p": 9, "Te 5s": 2, "the rest": 8}, "shares_of_the_highest_filled_state_percent": {"Te 5p": 49, "Se 4p": 22, "Ge 4s": 19, "Ge 4p": 8, "the rest": 2}, "shares_of_the_lowest_empty_state_percent": {"Ge 4p": 62, "Ge 4s": 13, "Te 5p": 9, "Se 4p": 5, "Te 5s": 3, "the rest": 9}}, "structure": {"cell": {"a": 6.045, "b": 3.93, "c": 12.611, "beta": 96.72}, "sites": [["Ge", "2e", 0.1502, 0.25, 0.156], ["Ge", "2e", 0.2141, 0.25, 0.5104], ["Ge", "2e", 0.3569, 0.25, 0.838], ["Te", "2e", 0.5564, 0.25, 0.3721], ["Se", "2e", 0.7632, 0.25, 0.0467], ["Se", "2e", 0.9708, 0.25, 0.7276]], "relaxed_in": "r²SCAN+rVV10", "starting_structure": "a calculated one from the Alexandria database"}, "ground_state": {"method": "r²SCAN+rVV10", "program": "our DFT code", "energy_above_hull_meV_per_atom": 76, "magnetic_order": "none"}, "notes_on_the_results": {"notes": ["Part of Ge 4p lies far down, among the s bands, which pull its lower mark down to −11.9 eV, and can pull its centre too, which comes out at −4.18 eV, so neither is given as a value.", "The remaining notes are on the crystal's structure and ground state.", "The crystal's relaxation moved far from the starting structure.", "Another structure of this formula, one from OQMD in space group P3m1, lies 21 meV per atom below the crystal.", "In r²SCAN+rVV10, a gap as narrow as this crystal's is often half the real one, or less."]}, "run_times": {"this_property": ["Our DFT code, r²SCAN+rVV10 single point with density of states (12 atoms, 120 k-points, 630-point k-mesh for the density of states): 33 s on 16 vCPUs (AMD EPYC)."]}}